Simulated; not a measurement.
{"formula": "Ba2VSi2O8", "space_group": "P4bm", "property": "dielectric response", "method": {"name": "r²SCAN+U (U = 1 eV on V) finite displacements for the vibrations and the Born charges, by forces and Berry phases, and HSE06 perturbation theory for the electronic permittivity, at 0 K, in its magnetic order", "program": "dft", "known_error": "In our tests of this method on magnetic insulators in which HSE06 gave a value, most of them with a U, the electronic permittivity was typically 5% from the measured one (12 crystals, whose mean errors reached 10%), and the static one typically 7% (15, many measured at room temperature, whose mean errors reached 21%)."}, "notes": ["Perturbation theory here doesn't take r²SCAN with spin, so the electronic permittivity is HSE06's, on the same structure.", "The indices and the reflectance, at normal incidence, hold well below the gap and above the vibrations, and the polarisability is by Clausius and Mossotti's relation. A single permittivity is a mean over directions, and the single index and the reflectance follow from the mean electronic permittivity. The principal indices are listed lowest first, and the birefringence is their spread.", "Tensors have x along a and y in the plane of a and b, and a Born tensor is that of the atom at its site's listed position, with a row for each direction of the field. An element's sites are numbered in the structure's order.", "The listed frequencies are harmonic, at Γ and transverse, with each degenerate set given once. Stability away from Γ wasn't calculated.", "The static permittivity is for a cell that keeps its shape, so it leaves out any part from a piezoelectric strain.", "The remaining notes are on the crystal's structure and ground state.", "r²SCAN+U can choose the wrong magnetic order, or give one to a crystal that really has none.", "A U can give moments to a compound with one d electron that really has none, as it does the metal SrVO₃, and VO₂, whose ions really pair."], "caution": "The crystal's structure or ground state is in some doubt; see the notes after the results.", "structure": {"cell": {"a": 8.506, "c": 5.229}, "sites": [["Ba", "4c", 0.1717, 0.6717, 0], ["V", "2a", 0, 0, 0.461], ["Si", "4c", 0.3704, 0.8704, 0.4778], ["O", "2a", 0, 0, 0.7722], ["O", "2b", 0.5, 0, 0.3656], ["O", "4c", 0.3714, 0.8714, 0.7826], ["O", "8d", 0.0775, 0.2055, 0.3456]], "relaxed_in": "r²SCAN+U (U = 1 eV on V)", "starting_structure": "a measured one from the Crystallography Open Database"}, "values": {"static_permittivity": 10.6, "electronic_permittivity": 3.03, "ionic_permittivity": 7.57, "refractive_index": 1.74, "principal_refractive_indices": [1.73, 1.745, 1.745], "birefringence": 0.014, "reflectance_below_the_gap": 0.073, "electronic_polarisability_Å3_per_formula_unit": 18.2, "static_permittivity_tensor": [[11.9, 0, 0], [0, 11.9, 0], [0, 0, 7.88]], "electronic_permittivity_tensor": [[3.04, 0, 0], [0, 3.04, 0], [0, 0, 2.99]], "born_charges_e": [{"site": "Ba", "mean": 2.73, "tensor": [[2.72, 0.21, 0.03], [0.21, 2.72, 0.03], [0.02, 0.02, 2.76]]}, {"site": "V", "mean": 3.4, "tensor": [[3.67, 0.1, 0], [-0.1, 3.67, 0], [0, 0, 2.84]]}, {"site": "Si", "mean": 3.21, "tensor": [[3.35, -0.16, 0.12], [-0.16, 3.35, 0.12], [0.02, 0.02, 2.93]]}, {"site": "O1", "mean": -1.41, "tensor": [[-0.92, -0.02, 0], [0.02, -0.92, 0], [0, 0, -2.39]]}, {"site": "O2", "mean": -2.06, "tensor": [[-2.29, -0.77, 0], [-0.77, -2.29, 0], [0, 0, -1.61]]}, {"site": "O3", "mean": -1.87, "tensor": [[-1.72, -0.11, 0.01], [-0.11, -1.72, 0.01], [0, 0, -2.19]]}, {"site": "O4", "mean": -2.01, "tensor": [[-1.66, -0.63, 0.08], [-0.56, -2.93, -0.05], [0.08, 0.05, -1.46]]}], "infrared_active_frequencies_cm-1": [69, 85, 101, 119, 123, 134, 162, 190, 202, 220, 222, 251, 272, 276, 321, 339, 381, 403, 466, 468, 536, 568, 576, 651, 863, 908, 935, 950, 970, 1012, 1032], "permittivity_that_each_adds": [2.72, 0.34, 0.06, 0.22, 0.48, 1.15, 0.29, 0.07, 0.01, 0.0, 0.11, 0.02, 0.17, 0.03, 0.04, 0.01, 0.0, 1.02, 0.02, 0.13, 0.0, 0.01, 0.08, 0.01, 0.12, 0.27, 0.03, 0.02, 0.04, 0.0, 0.1], "other_optical_frequencies_cm-1": [49, 82, 93, 109, 145, 154, 157, 165, 232, 268, 336, 378, 396, 445, 450, 459, 479, 568, 661, 890, 926, 931, 996, 1030], "highest_polar_longitudinal_frequency_cm-1": 1095}, "ground_state": {"method": "r²SCAN+U", "program": "dft", "energy_above_hull_meV_per_atom": 0, "magnetic_order": "antiferromagnetic", "kind_of_order_is_decided_in_this_method": false}, "notes_on_the_results": {"notes": ["Of the 7.57 that the ions add to the mean permittivity, 2.72 comes from the vibration at 69 cm⁻¹ (kinetic energy 63% Ba and 26% O), 1.15 from that at 134 cm⁻¹ (45% Ba, 31% O and 20% V) and 1.02 from that at 403 cm⁻¹ (61% O and 37% V). The polar vibrations' mean frequency, weighted by what each adds and taken over inverse squares, is 100 cm⁻¹.", "The lowest optical vibration's kinetic energy is 99% Ba, and the highest one's 61% O and 38% Si.", "For comparison, the crystal was relaxed again and calculated wholly in PBEsol, with a U of 2.4 eV on V. Its volume there is 1.1% smaller. That gives a mean electronic permittivity of 3.38 and a static one of 12.2, with the lowest vibration at 46 cm⁻¹. That relaxation, and any run in PBEsol with phonons or Berry phases, count in this record's times, but not in its values.", "The remaining notes are on the crystal's structure and ground state.", "The magnetic order is undecided, since the lowest states are too close to rank with confidence.", "The gap depends on the order: in r²SCAN+U and on the same k-points, another state, with a net moment of 1.0 μB per formula unit, has a gap that is 0.10 eV narrower."]}, "run_times": {"this_property": ["r²SCAN+U finite-difference Γ-point phonons with their ground state (26 atoms, 54 k-points, spin-polarised): 28 min on 16 vCPUs (AMD EPYC).", "r²SCAN+U single point with Berry-phase polarisation, 28 runs (26 atoms, 96 k-points, spin-polarised): 81 s to 3.2 min each on 16 vCPUs (AMD EPYC), summing to 64 min.", "HSE06 single point (26 atoms, 12 k-points, spin-polarised): 2.3 min on 16 vCPUs (AMD EPYC).", "HSE06 DFPT permittivity and Born charges with their ground state (26 atoms, 12 k-points, spin-polarised): 12 min on 32 vCPUs (AMD EPYC).", "PBEsol+U single point, 2 runs (26 atoms, 24 k-points, spin-polarised): 19 to 22 s each on 4 vCPUs (AMD EPYC).", "PBEsol+U single point (26 atoms, 90 k-points, spin-polarised): 17 s on 16 vCPUs (AMD EPYC).", "PBEsol+U search for the lowest filling of the orbitals (26 atoms, 8 k-points, spin-polarised, light settings): 9 s on 4 vCPUs (AMD EPYC).", "PBEsol+U relaxation (26 atoms, 24 k-points, spin-polarised, 6 steps): 17 s on 16 vCPUs (AMD EPYC).", "PBEsol+U single point with band energies, 2 runs (26 atoms, 90 k-points, spin-polarised): 23 s (bands at 14 k-points) and 32 s (bands at 43 k-points) on 16 vCPUs (AMD EPYC).", "PBEsol+U DFPT Γ-point phonons, permittivity and Born charges with their ground state (26 atoms, 54 k-points, 96-point k-mesh for the field's response in a reduced basis, spin-polarised): 35 min on 16 vCPUs (AMD EPYC).", "Together these used 41 vCPU-hours."]}}